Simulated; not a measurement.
{"material": "amorphous SiO₂/largely crystalline HfO₂ with an oxide layer of 50% Ca and 50% La", "family": "dipole layers between amorphous silica and largely crystalline hafnia", "design": {"dopant": "Ca", "codopant": "La", "share": 50}, "added_cations_1e14_per_cm2": {"Ca": 3.63, "La": 3.63}, "method": "Learned potentials made this structure. NEP89 quenched the two films, and PET-MAD relaxed them, and then, with every mass set to 25 u, melted the middle of the stack at 5000 K, held it at 3200 K for 4.5 ps, cooled it to 1400 K in 9 ps and then to 100 K, and relaxed it. r²SCAN at 500 eV (PAW, Γ point, dipole correction) then relaxed it for up to 12 steps, towards 0.12 eV/Å. Atoms tagged 0 stayed where the potentials put them, and those tagged 2 moved as one body. The undoped stacks' and crystalline oxides' values were calculated beforehand in the DFT code, with the same PAW files. A threshold shift is the vacuum step of a blank, which is the same stack with a layer of HfO₂, less this stack's.", "check_against_measurements": "This method missed its check: for six elements, differences between mean shifts were 0.32 V off, where 0.25 was allowed and predicting no change gives 0.44. That supports a large change's direction, and not its size. The other quantities are unchecked. No measured shift was compared for Ca.", "limits": "There is no silicon channel, gate metal or fixed charge, and the layer was put at the interface by hand. The potentials have no explicit long-range electrostatics. PET-MAD's energies favour large dipoles more than r²SCAN's do, so it probably exaggerates differences between layers. The slab's free faces can set its gap. The melt's height is fixed by an assumed volume for each oxide, which the added thickness mostly repeats.", "note": "This is one small glass. Its step scatters from glass to glass by 0.6 to 1.2 V, depending on the layer, so only the mean of many is a prediction. A state's shares are as the DFT code divides it among the atoms, and another division would give other shares.", "zero_of_the_shifts": "The blank only adds HfO₂ to HfO₂, which should shift nothing, yet its vacuum step lies 0.26 ± 0.05 V from that of the stack with no layer, for an unknown cause. So the zero of these shifts is unsure by about that much, and those from the blank were mostly more negative than the measured ones.", "threshold_shift_of_all_cells_V": {"mean": -0.722, "standard_error": 0.076, "cells": 127, "mean_from_the_stack_with_no_layer": -0.454}, "r2SCAN": {"vacuum_step_hafnia_less_silica_eV": -1.667, "slab_gap_eV": 3.829, "highest_filled_state_shares": {"O": 0.94, "Si": 0.05, "Hf": 0.0, "La": 0.0, "Ca": 0.01}, "lowest_empty_state_shares": {"O": 0.39, "Si": 0.0, "Hf": 0.61, "La": 0.0, "Ca": 0.0}, "threshold_shift_V": -0.023, "largest_force_left_eV_per_angstrom": 0.064, "dopants": {"Ca": {"effective_coordination_number": 4.76, "oxygen_bond_angstrom": 2.348, "share_of_its_oxygens_on_Si": 0.5, "share_of_its_oxygens_on_Hf": 0.61}, "La": {"effective_coordination_number": 5.68, "oxygen_bond_angstrom": 2.425, "share_of_its_oxygens_on_Si": 0.3, "share_of_its_oxygens_on_Hf": 0.65}}, "Si_O_Si_bridges": 43, "oxygens_on_one_Si": 10, "O_O_bonds": 0}, "structure_from_the_learned_potentials": {"cell_angstrom": [10.5, 10.5, 29.0], "elements": "O O O O O O O O O Si O O Si Si O Si Si Si O O O O O O O Si O O O O O Si O O O O O O O O O O Si Si Si O Si O O O Si O O O Si Si O O Si Si Si O Si O Si Si O O Si O Si Si O Hf O O O O O O O Hf Hf O O O Hf Hf O Hf O O O Hf Hf O Hf O O O Hf O O O O O O Hf O O O O Hf O O Hf O Hf Hf O O O O Hf O Hf O O O O O Hf O Hf Hf O Hf Hf O Hf O Hf O O O O La O La Ca Ca O O O O La O Ca Ca O O La", "tags": "100100010010101110101101110110001101111000110010000000101110111110110000222121121221112121122211111112121211212221111122122112111222221221222122111111111111111111", "positions_angstrom": [[2.843, 1.989, 10.474], [7.977, 2.748, 6.96], [0.426, 9.484, 7.542], [3.108, 9.98, 12.524], [2.584, 2.646, 5.832], [4.185, 0.449, 6.293], [9.515, 9.741, 5.355], [1.66, 5.757, 10.047], [2.039, 4.202, 7.859], [7.746, 1.691, 8.155], [9.56, 8.977, 15.291], [6.371, 1.012, 7.698], [1.715, 1.262, 9.555], [0.568, 9.525, 5.916], [6.123, 5.529, 16.225], [5.235, 4.796, 9.69], [9.562, 9.808, 11.421], [9.56, 9.828, 8.33], [3.601, 8.754, 10.167], [1.297, 8.131, 5.418], [8.447, 6.371, 10.1], [1.601, 10.316, 10.307], [8.597, 4.931, 5.718], [5.066, 7.428, 13.09], [7.901, 2.32, 9.63], [1.258, 6.364, 11.524], [0.085, 3.268, 6.33], [1.168, 3.324, 13.864], [4.97, 3.251, 10.064], [8.351, 9.051, 7.574], [9.152, 0.88, 8.16], [5.559, 10.349, 6.951], [10.172, 6.336, 11.964], [8.658, 8.537, 11.857], [2.138, 6.81, 7.594], [0.281, 1.99, 9.766], [8.992, 0.811, 11.381], [5.083, 0.464, 10.316], [1.646, 7.928, 11.55], [9.245, 4.48, 8.302], [2.243, 1.184, 7.985], [7.773, 6.522, 7.669], [8.73, 6.938, 11.569], [5.902, 7.108, 11.777], [9.147, 3.828, 6.794], [1.614, 5.299, 5.536], [4.439, 1.909, 10.83], [8.038, 7.598, 5.333], [1.598, 0.23, 5.583], [6.657, 4.666, 8.929], [1.607, 3.85, 6.34], [4.051, 5.562, 8.852], [10.165, 6.702, 6.698], [6.602, 9.758, 5.812], [2.479, 9.274, 11.217], [1.216, 6.734, 6.259], [4.162, 0.973, 15.405], [1.364, 5.537, 15.409], [5.036, 9.379, 9.817], [2.69, 1.112, 6.415], [1.958, 4.706, 14.124], [9.766, 9.381, 9.854], [9.301, 2.211, 10.527], [6.026, 8.332, 10.663], [10.357, 10.062, 14.316], [8.066, 5.465, 8.85], [4.63, 2.18, 12.407], [7.514, 4.116, 14.139], [8.619, 6.443, 6.297], [5.19, 9.317, 8.183], [2.451, 5.576, 8.607], [8.099, 9.102, 5.962], [5.509, 3.878, 21.85], [4.04, 7.379, 23.237], [2.744, 2.132, 23.612], [3.853, 2.196, 19.249], [5.186, 9.128, 23.663], [7.13, 5.641, 19.931], [1.787, 5.623, 20.042], [8.039, 3.88, 21.66], [6.72, 0.076, 17.743], [6.626, 5.628, 22.141], [1.375, 2.131, 22.137], [6.984, 2.1, 15.896], [9.669, 4.335, 18.67], [6.786, 9.117, 19.969], [1.376, 9.13, 22.135], [8.326, 7.587, 19.525], [10.437, 2.128, 23.664], [2.671, 3.826, 19.426], [3.528, 4.376, 14.489], [2.745, 9.133, 23.61], [2.743, 5.634, 23.611], [4.039, 0.378, 23.24], [8.065, 3.656, 19.619], [9.244, 0.523, 17.459], [0.013, 2.312, 17.976], [6.848, 3.841, 18.009], [4.089, 4.815, 18.283], [9.273, 1.981, 19.536], [2.627, 0.56, 19.501], [2.79, 7.38, 21.653], [1.798, 9.094, 19.872], [5.184, 5.628, 23.663], [1.428, 2.24, 20.031], [7.994, 5.631, 23.616], [1.844, 7.017, 17.644], [7.966, 0.405, 15.869], [0.259, 3.881, 21.851], [4.07, 10.181, 18.448], [0.26, 7.381, 21.85], [10.438, 9.13, 23.663], [9.29, 7.38, 23.243], [9.852, 7.016, 18.375], [6.814, 2.029, 20.027], [5.903, 5.69, 18.207], [9.604, 3.117, 16.362], [0.168, 5.49, 17.239], [4.038, 3.878, 23.241], [8.04, 0.38, 21.658], [9.028, 5.735, 16.118], [7.996, 2.132, 23.618], [8.041, 7.379, 21.658], [7.78, 4.092, 16.041], [7.089, 7.466, 17.895], [6.627, 2.13, 22.143], [1.38, 0.739, 17.94], [0.111, 9.841, 12.694], [4.626, 7.294, 19.049], [2.789, 0.38, 21.654], [5.511, 0.38, 21.851], [9.292, 0.378, 23.241], [0.261, 0.38, 21.847], [1.375, 5.632, 22.137], [2.67, 7.312, 19.45], [5.186, 2.129, 23.667], [6.627, 9.13, 22.14], [8.012, 0.351, 19.394], [5.513, 7.379, 21.85], [9.289, 3.879, 23.244], [7.995, 9.132, 23.616], [5.507, 8.884, 18.019], [2.787, 3.88, 21.656], [10.437, 5.63, 23.665], [6.802, 9.471, 15.154], [9.334, 9.311, 19.468], [4.61, 9.319, 14.439], [4.602, 8.117, 16.412], [5.082, 1.877, 17.299], [5.472, 4.214, 13.229], [9.448, 3.019, 13.579], [9.36, 3.441, 11.488], [1.502, 3.814, 17.779], [9.309, 0.842, 14.393], [1.282, 10.349, 15.002], [0.347, 9.157, 17.452], [7.371, 6.578, 12.418], [7.683, 7.342, 15.25], [3.504, 6.0, 16.224], [2.002, 5.575, 12.72], [5.382, 5.668, 11.095], [2.672, 1.538, 13.798]]}, "structure_after_r2SCAN": {"cell_angstrom": [10.5, 10.5, 29.0], "elements": "O O O O O O O O O Si O O Si Si O Si Si Si O O O O O O O Si O O O O O Si O O O O O O O O O O Si Si Si O Si O O O Si O O O Si Si O O Si Si Si O Si O Si Si O O Si O Si Si O Hf O O O O O O O Hf Hf O O O Hf Hf O Hf O O O Hf Hf O Hf O O O Hf O O O O O O Hf O O O O Hf O O Hf O Hf Hf O O O O Hf O Hf O O O O O Hf O Hf Hf O Hf Hf O Hf O Hf O O O O La O La Ca Ca O O O O La O Ca Ca O O La", "tags": "100100010010101110101101110110001101111000110010000000101110111110110000222121121221112121122211111112121211212221111122122112111222221221222122111111111111111111", "positions_angstrom": [[2.821, 1.958, 10.478], [7.977, 2.748, 6.96], [0.426, 9.484, 7.542], [3.063, 9.985, 12.398], [2.584, 2.646, 5.832], [4.185, 0.449, 6.293], [9.515, 9.741, 5.355], [1.581, 5.746, 9.981], [2.039, 4.202, 7.859], [7.746, 1.691, 8.155], [9.484, 8.888, 15.113], [6.371, 1.012, 7.698], [1.693, 1.283, 9.524], [0.568, 9.525, 5.916], [6.012, 5.446, 15.881], [5.228, 4.762, 9.661], [9.527, 9.836, 11.375], [9.56, 9.828, 8.33], [3.518, 8.793, 10.041], [1.297, 8.131, 5.418], [8.379, 6.412, 10.09], [1.499, 10.337, 10.249], [8.597, 4.931, 5.718], [4.94, 7.28, 13.06], [7.879, 2.312, 9.626], [1.182, 6.378, 11.436], [0.085, 3.268, 6.33], [1.049, 3.259, 13.649], [4.939, 3.212, 9.98], [8.351, 9.051, 7.574], [9.152, 0.88, 8.16], [5.559, 10.349, 6.951], [10.112, 6.442, 11.927], [8.529, 8.627, 11.814], [2.138, 6.81, 7.594], [0.29, 2.063, 9.67], [9.093, 0.89, 11.352], [5.078, 0.449, 10.296], [1.624, 7.918, 11.45], [9.245, 4.48, 8.302], [2.243, 1.184, 7.985], [7.773, 6.522, 7.669], [8.661, 7.021, 11.541], [5.824, 7.055, 11.76], [9.147, 3.828, 6.794], [1.614, 5.299, 5.536], [4.426, 1.891, 10.79], [8.038, 7.598, 5.333], [1.598, 0.23, 5.583], [6.657, 4.666, 8.929], [1.607, 3.85, 6.34], [4.051, 5.562, 8.852], [10.165, 6.702, 6.698], [6.602, 9.758, 5.812], [2.402, 9.28, 11.109], [1.216, 6.734, 6.259], [4.091, 0.938, 15.263], [1.248, 5.503, 15.167], [4.986, 9.373, 9.797], [2.69, 1.112, 6.415], [1.84, 4.629, 13.926], [9.721, 9.349, 9.838], [9.332, 2.281, 10.44], [5.915, 8.305, 10.68], [10.339, 9.959, 14.19], [8.066, 5.465, 8.85], [4.617, 2.167, 12.358], [7.471, 4.049, 13.864], [8.619, 6.443, 6.297], [5.19, 9.317, 8.183], [2.451, 5.576, 8.607], [8.099, 9.102, 5.962], [5.423, 3.833, 21.52], [3.953, 7.333, 22.908], [2.657, 2.086, 23.282], [3.761, 2.174, 18.989], [5.1, 9.083, 23.333], [7.035, 5.595, 19.608], [1.688, 5.584, 19.716], [7.952, 3.834, 21.33], [6.679, -0.002, 17.442], [6.539, 5.583, 21.811], [1.289, 2.086, 21.808], [6.95, 2.038, 15.603], [9.586, 4.263, 18.366], [6.699, 9.062, 19.653], [1.29, 9.085, 21.805], [8.24, 7.517, 19.208], [10.351, 2.083, 23.334], [2.576, 3.797, 19.096], [3.383, 4.24, 14.327], [2.658, 9.088, 23.28], [2.656, 5.589, 23.281], [3.953, 0.333, 22.91], [7.976, 3.606, 19.304], [9.176, 0.497, 17.212], [-0.066, 2.262, 17.688], [6.764, 3.813, 17.694], [4.0, 4.79, 17.963], [9.193, 1.945, 19.265], [2.556, 0.53, 19.189], [2.703, 7.335, 21.323], [1.729, 9.05, 19.542], [5.098, 5.582, 23.333], [1.331, 2.212, 19.709], [7.907, 5.586, 23.287], [1.778, 7.001, 17.346], [7.888, 0.328, 15.614], [0.173, 3.835, 21.521], [4.035, 10.166, 18.189], [0.174, 7.335, 21.52], [10.351, 9.085, 23.333], [9.204, 7.334, 22.913], [9.776, 6.952, 18.102], [6.721, 1.976, 19.678], [5.814, 5.652, 17.867], [9.556, 3.082, 16.056], [0.077, 5.441, 16.953], [3.952, 3.832, 22.911], [7.953, 0.334, 21.328], [8.93, 5.69, 15.86], [7.909, 2.086, 23.288], [7.954, 7.333, 21.329], [7.723, 4.039, 15.751], [7.018, 7.409, 17.568], [6.54, 2.085, 21.813], [1.321, 0.711, 17.643], [0.122, 9.744, 12.586], [4.564, 7.239, 18.8], [2.703, 0.335, 21.324], [5.425, 0.335, 21.521], [9.206, 0.333, 22.912], [0.174, 0.334, 21.517], [1.288, 5.586, 21.807], [2.603, 7.264, 19.14], [5.1, 2.084, 23.338], [6.541, 9.084, 21.81], [7.976, 0.303, 19.086], [5.427, 7.334, 21.52], [9.203, 3.834, 22.914], [7.908, 9.087, 23.286], [5.442, 8.84, 17.798], [2.7, 3.835, 21.326], [10.35, 5.585, 23.335], [6.73, 9.434, 14.843], [9.248, 9.241, 19.188], [4.519, 9.288, 14.266], [4.553, 8.04, 16.199], [5.078, 1.848, 17.106], [5.376, 4.202, 13.165], [9.361, 2.89, 13.379], [9.387, 3.551, 11.343], [1.428, 3.756, 17.457], [9.323, 0.755, 14.228], [1.251, 10.206, 14.906], [0.303, 9.106, 17.208], [7.319, 6.636, 12.412], [7.554, 7.285, 15.009], [3.416, 5.997, 15.916], [1.95, 5.536, 12.571], [5.378, 5.603, 11.08], [2.604, 1.539, 13.688]]}, "run_times": ["melt and quench of 2 cells with the learned potential PET-MAD, 64 runs (162 atoms): 2,109 to 5,651 s each on 4 vCPUs (AMD EPYC, Intel Xeon).", "r²SCAN relaxation, 128 runs (162 atoms): 99 to 1,797 s each on 16 vCPUs (AMD EPYC, Intel Xeon).", "HSE06 single point, 4 runs (162 atoms): 420 to 709 s each on 16 vCPUs (AMD EPYC)."]}